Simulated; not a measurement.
{"formula": "MgGaON", "space_group": "Pca2_1", "property": "Raman spectrum", "method": {"name": "harmonic modes at Γ, from force constants, Born charges and Raman tensors by perturbation theory in r²SCAN, with Placzek's formula for a powder's areas at 532 nm and 300 K, off resonance", "program": "The DFT code, with our own scripts for the modes, their symmetries and their areas", "known_error": "In our tests on 40 insulators, half of 110 measured Raman lines were met within 1.4%, and nine in ten within 7%; the line of largest area was the one that is measured strongest in 8 of 10 crystals (whose spectra we took from memory), and no efficiency was set against a measured one."}, "notes": ["Strongest means of largest area. Widths aren't calculated, and a narrow line may stand taller.", "Only a few kinds of bond are examined in naming a mode's motion, so it may also stretch others.", "Stability away from Γ wasn't calculated.", "The remaining notes are on the crystal's structure and ground state.", "The gap in r²SCAN is typically 20 to 30% too narrow, by our tests."], "caution": "Some of these results are doubtful; see the notes after them.", "values": {"lines_allowed_by_symmetry": 45, "strongest_line_cm-1": 325, "strongest_line_percent_of_area": 37, "strongest_line_efficiency_1e-9_per_cm_per_sr": 76, "total_efficiency_1e-9_per_cm_per_sr": 210, "lines": [{"frequency_cm-1": 139, "symmetry": "B1", "area_percent_of_strongest": "<1", "kinetic_energy_and_motion": "Ga 61%, Mg 20%"}, {"frequency_cm-1": 149, "symmetry": "A2", "area_percent_of_strongest": 2, "kinetic_energy_and_motion": "Ga 63%, Mg 19%"}, {"frequency_cm-1": 152, "symmetry": "A1", "area_percent_of_strongest": 4, "kinetic_energy_and_motion": "Ga 68%"}, {"frequency_cm-1": 195, "symmetry": "B2", "area_percent_of_strongest": "<1", "kinetic_energy_and_motion": "Ga 76%"}, {"frequency_cm-1": 198, "symmetry": "A1", "area_percent_of_strongest": 6, "kinetic_energy_and_motion": "Mg 47%, Ga 31%, O 19%"}, {"frequency_cm-1": 201, "symmetry": "A2", "area_percent_of_strongest": "<1", "kinetic_energy_and_motion": "Ga 81%"}, {"frequency_cm-1": 208, "symmetry": "A1", "area_percent_of_strongest": 24, "kinetic_energy_and_motion": "Ga 80%"}, {"frequency_cm-1": 208, "symmetry": "B1", "area_percent_of_strongest": 6, "kinetic_energy_and_motion": "Mg 44%, Ga 32%, O 20%"}, {"frequency_cm-1": 212, "symmetry": "A2", "area_percent_of_strongest": 2, "kinetic_energy_and_motion": "Ga 62%, Mg 22%"}, {"frequency_cm-1": 260, "symmetry": "B2", "area_percent_of_strongest": "<1", "kinetic_energy_and_motion": "Ga 81%"}, {"frequency_cm-1": 273, "symmetry": "B1", "area_percent_of_strongest": 1, "kinetic_energy_and_motion": "Ga 73%, Mg 18%"}, {"frequency_cm-1": 282, "symmetry": "A1", "area_percent_of_strongest": 11, "kinetic_energy_and_motion": "Mg 58%, Ga 24%, O 16%"}, {"frequency_cm-1": 294, "symmetry": "A2", "area_percent_of_strongest": "<1", "kinetic_energy_and_motion": "Mg 62%, O 19%, Ga 18%"}, {"frequency_cm-1": 296, "symmetry": "B2", "area_percent_of_strongest": "<1", "kinetic_energy_and_motion": "Mg 63%, Ga 20%, O 17%"}, {"frequency_cm-1": 308, "symmetry": "B2", "area_percent_of_strongest": "<1", "kinetic_energy_and_motion": "Mg 43%, Ga 31%, O 24%"}, {"frequency_cm-1": 325, "symmetry": "A1", "area_percent_of_strongest": 100, "kinetic_energy_and_motion": "Mg 62%, N 18%"}, {"frequency_cm-1": 343, "symmetry": "A2", "area_percent_of_strongest": "<1", "kinetic_energy_and_motion": "Mg 44%, Ga 43%"}, {"frequency_cm-1": 348, "symmetry": "B1", "area_percent_of_strongest": "<1", "kinetic_energy_and_motion": "Mg 49%, Ga 43%"}, {"frequency_cm-1": 362, "symmetry": "A2", "area_percent_of_strongest": 2, "kinetic_energy_and_motion": "Mg 61%, O 22%, Ga 16%"}, {"frequency_cm-1": 394, "symmetry": "B2", "area_percent_of_strongest": "<1", "kinetic_energy_and_motion": "Mg 73%"}, {"frequency_cm-1": 417, "symmetry": "B1", "area_percent_of_strongest": "<1", "kinetic_energy_and_motion": "Mg 84%"}, {"frequency_cm-1": 460, "symmetry": "A1", "area_percent_of_strongest": 7, "kinetic_energy_and_motion": "O 64%, Mg 33%"}, {"frequency_cm-1": 460, "symmetry": "A2", "area_percent_of_strongest": 3, "kinetic_energy_and_motion": "O 79%, Mg 17%"}, {"frequency_cm-1": 465, "symmetry": "B2", "area_percent_of_strongest": 4, "kinetic_energy_and_motion": "O 69%, Mg 20%"}, {"frequency_cm-1": 478, "symmetry": "B1", "area_percent_of_strongest": "<1", "kinetic_energy_and_motion": "O 83%; stretches Ga–O"}, {"frequency_cm-1": 485, "symmetry": "A2", "area_percent_of_strongest": 16, "kinetic_energy_and_motion": "O 58%, Mg 30%"}, {"frequency_cm-1": 488, "symmetry": "B1", "area_percent_of_strongest": 2, "kinetic_energy_and_motion": "O 84%"}, {"frequency_cm-1": 493, "symmetry": "B2", "area_percent_of_strongest": 2, "kinetic_energy_and_motion": "O 71%, Mg 20%"}, {"frequency_cm-1": 496, "symmetry": "A1", "area_percent_of_strongest": 5, "kinetic_energy_and_motion": "O 69%, Mg 23%"}, {"frequency_cm-1": 508, "symmetry": "B1", "area_percent_of_strongest": 1, "kinetic_energy_and_motion": "O 64%, Mg 31%"}, {"frequency_cm-1": 511, "symmetry": "A2", "area_percent_of_strongest": 2, "kinetic_energy_and_motion": "O 76%, Mg 24%"}, {"frequency_cm-1": 516, "symmetry": "A1", "area_percent_of_strongest": "<1", "kinetic_energy_and_motion": "O 69%, Mg 16%"}, {"frequency_cm-1": 523, "symmetry": "B2", "area_percent_of_strongest": 1, "kinetic_energy_and_motion": "O 69%, Mg 26%"}, {"frequency_cm-1": 576, "symmetry": "A2", "area_percent_of_strongest": 4, "kinetic_energy_and_motion": "N 75%"}, {"frequency_cm-1": 581, "symmetry": "B1", "area_percent_of_strongest": 7, "kinetic_energy_and_motion": "N 75%"}, {"frequency_cm-1": 583, "symmetry": "A1", "area_percent_of_strongest": 13, "kinetic_energy_and_motion": "N 73%; stretches Ga–N"}, {"frequency_cm-1": 603, "symmetry": "B1", "area_percent_of_strongest": 7, "kinetic_energy_and_motion": "N 84%; stretches Ga–N"}, {"frequency_cm-1": 612, "symmetry": "A1", "area_percent_of_strongest": 19, "kinetic_energy_and_motion": "N 78%; stretches Ga–N"}, {"frequency_cm-1": 613, "symmetry": "B2", "area_percent_of_strongest": 4, "kinetic_energy_and_motion": "N 79%"}, {"frequency_cm-1": 650, "symmetry": "A1", "area_percent_of_strongest": 7, "kinetic_energy_and_motion": "N 85%; stretches Ga–N"}, {"frequency_cm-1": 652, "symmetry": "B2", "area_percent_of_strongest": 2, "kinetic_energy_and_motion": "N 83%; stretches Ga–N"}, {"frequency_cm-1": 660, "symmetry": "A2", "area_percent_of_strongest": 1, "kinetic_energy_and_motion": "N 93%; stretches Ga–N"}, {"frequency_cm-1": 681, "symmetry": "A2", "area_percent_of_strongest": "<1", "kinetic_energy_and_motion": "N 92%; stretches Ga–N"}, {"frequency_cm-1": 703, "symmetry": "B2", "area_percent_of_strongest": "<1", "kinetic_energy_and_motion": "N 93%; stretches Ga–N"}, {"frequency_cm-1": 707, "symmetry": "B1", "area_percent_of_strongest": 2, "kinetic_energy_and_motion": "N 97%; stretches Ga–N"}], "optical_modes_by_where_symmetry_allows_them": {"Raman": "12A2", "Raman and infrared": "11A1 + 11B1 + 11B2"}, "mean_electronic_permittivity": 4.03}, "structure": {"cell": {"a": 5.605, "b": 6.443, "c": 5.193}, "sites": [["Mg", "4a", 0.0857, 0.1283, 0], ["Ga", "4a", 0.0879, 0.6137, 0.007], ["O", "4a", 0.0744, 0.131, 0.6138], ["N", "4a", 0.0921, 0.6186, 0.6375]], "relaxed_in": "r²SCAN", "starting_structure": "a calculated one from the Open Quantum Materials Database"}, "ground_state": {"method": "r²SCAN", "program": "dft", "energy_above_hull_meV_per_atom": 131, "magnetic_order": "none"}, "notes_on_the_results": {"notes": ["In the vibration at 325 cm⁻¹, with the largest move of an atom taken as 0.1 Å, the first-order changes of length include +0.02 to +0.04 Å for Ga–N (1.92 to 1.93 Å long), −0.05 to −0.03 Å for Mg–O (1.99 to 2.01 Å long, and changing most at 1.99) and +0.02 Å for Mg–N (2.04 Å long).", "With a least direct gap of only 2.65 eV in r²SCAN, the Raman strengths are rough, and in our test a gap of 1.2 eV gave ZnO the wrong strongest line. They grow fast as a gap narrows, so any error in the gap shows in them, and a laser of 2.33 eV that is near the real gap, or above it, gives other strengths, by resonance.", "Polar modes are given at their transverse frequencies, with only the Raman area that is scattered within about 15 cm⁻¹ of those. Their longitudinal and oblique waves scatter at other frequencies, up to 748 cm⁻¹, and are left out of the lines, the total and the shares."]}, "run_times": {"this_property": ["r²SCAN DFPT Γ-point phonons, permittivity and Born charges with their ground state (16 atoms, 96 k-points, further k-points of its own for the field's response): 57 s on 16 vCPUs (AMD EPYC).", "r²SCAN DFPT Raman tensors and χ⁽²⁾ with their ground state (16 atoms, 80 k-points, 210-point k-mesh for the density and further k-points of its own for the field's response): 2.1 min on 16 vCPUs (AMD EPYC).", "Together these used 49 vCPU-minutes."]}}